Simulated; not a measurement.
{"formula": "CaAgGa", "space_group": "Pnma", "property": "relaxed structure and formation energy", "method": {"name": "r²SCAN", "program": "dft", "known_error": "On alloys and other crystals with few anions or none in our tests, it missed measured formation enthalpies by 0.05 eV per atom and volumes by 1.5% on average. Its competing phases and elements may have used any of our builds. Put on one zero, their energies agreed within 0.13 meV per atom in nine of ten, but about one magnetic run in fifty ended in another state."}, "notes": ["A learned potential took the relaxation's first steps, and DFT finished it. No distortion of lower symmetry was looked for, except any that an order of spins or orbitals brings, so the crystal may be unstable against one.", "The hull is built from a list of measured and predicted phases of these elements, in the same method. Most of those were relaxed by a learned potential and then loosely by DFT, which in a few left the potential's cell as it was.", "In our tests the cohesive energies of 22 transition metals missed by 0.4 eV per atom on average, and a compound carries its elements' errors in proportion.", "The states at the Fermi level are averaged over about 0.1 eV.", "The formation energy is relative to fcc Ca, fcc Ag and α-Ga."], "values": {"formation_energy_eV_per_atom": -0.427, "energy_above_hull_meV_per_atom": 37, "cohesive_energy_eV_per_atom": 3.02, "band_gap_eV": 0.0, "states_at_fermi_level_per_eV_per_atom": 0.44, "unenhanced_sommerfeld_coefficient_mJ_per_K2_per_mol_of_atoms": 1.03, "density_g_per_cm3": 5.51, "volume_Å3_per_atom": 21.87, "magnetic_order": "none", "dimensions_of_bonding": 3, "is_polar": false, "nearest_neighbours_Å": {"Ag–Ga": 2.67, "Ca–Ag": 3.14}, "neighbours": {"Ca": "6 Ag at 3.14 to 3.36 Å, 6 Ga at 3.18 to 3.37 Å and 4 Ca (2 at 3.76 and 2 at 3.87 Å)", "Ag": "4 Ga (3 at 2.67 and 1 at 2.82 Å) and 6 Ca at 3.14 to 3.36 Å", "Ga": "4 Ag (3 at 2.67 and 1 at 2.82 Å) and 6 Ca at 3.18 to 3.37 Å"}, "shortest_distances_of_other_pairs_Å": {"Ga–Ga": 3.8, "Ag–Ag": 3.96}, "lowest_mixture_of_other_formulas": [{"formula": "Ca2AgGa3", "space_group": "Cm", "share_of_atoms": 0.667, "formation_energy_eV_per_atom": -0.522, "structure_is_from": "Alexandria"}, {"formula": "CaAg2", "space_group": "Imma", "share_of_atoms": 0.333, "formation_energy_eV_per_atom": -0.28, "structure_is_from": "the Materials Project"}], "energy_above_that_mixture_meV_per_atom": 14}, "structure": {"cell": {"a": 7.361, "b": 4.619, "c": 7.72}, "sites": [["Ca", "4c", 0.0051, 0.25, 0.2007], ["Ag", "4c", 0.303, 0.25, 0.9096], ["Ga", "4c", 0.1862, 0.25, 0.5821]], "relaxed_in": "r²SCAN", "before_relaxation": {"source": "a calculated one from the Open Quantum Materials Database", "space_group": "Pnma", "cell": {"a": 7.343, "b": 4.663, "c": 7.85}, "sites": [["Ca", "4c", 0.0049, 0.25, 0.202], ["Ag", "4c", 0.3004, 0.25, 0.91], ["Ga", "4c", 0.1892, 0.25, 0.5825]]}}, "notes_on_the_results": {"notes": ["The crystal lies 37 meV per atom above another structure of this formula, one built by analogy with a form of CeAgGa, in space group Imm2. That structure has a formation energy of −0.464 eV per atom and 21.8 Å³ per atom, and is listed with 6 atoms in its primitive cell. On its own mesh of k-points, that structure's gap is zero in r²SCAN.", "The relaxed crystal is itself among the listed phases, one built by analogy with a form of CaAuGa.", "No lower state came from starting with parallel or opposed spins."]}, "run_times": {"relaxation_and_ground_state": ["The learned potential PET-MAD, first guess at the structure, which DFT may not use (12 atoms): 10 s on 4 vCPUs (AMD EPYC).", "r²SCAN single point, 8 runs (12 atoms): from 11 s (128 k-points, light settings) to 26 s (320 k-points) on 4 vCPUs (AMD EPYC), summing to 2.6 min.", "r²SCAN single point, 3 runs (spin-polarised, light settings): from 17 s (12 atoms, 128 k-points) to 54 s (24 atoms, 64 k-points) on 16 vCPUs (Intel Xeon), summing to 2.1 min.", "r²SCAN relaxation, 2 runs (12 atoms, 4 steps): 16 s (144 k-points) and 35 s (320 k-points) on 16 vCPUs (Intel Xeon).", "r²SCAN single point with band energies (12 atoms, 200 k-points, bands at 170 k-points): 21 s on 16 vCPUs (Intel Xeon).", "Together these used 63 vCPU-minutes."]}}